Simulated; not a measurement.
{"formula": "Ba4P3", "space_group": "Pbam", "property": "Bader charges", "method": {"name": "r²SCAN+rVV10, with Bader's analysis of the density", "program": "our DFT code", "known_error": "In our tests on over 100 crystals, our DFT code's and VASP's mean charges of an element differed by 0.01 e in the median, and by about 0.3 e at most, in perchlorates, where our DFT code's match a calculation with all the electrons."}, "notes": ["Sites are numbered by element in the order of the structure's list, and are given only where an element's atoms differ by 0.05 e or more.", "A Bader charge is not an oxidation state: in a salt it's usually smaller, and in an alloy it also counts how the atoms share the space.", "Our own script averages the atoms' charges, and gives any maximum of the density on a bond between two like atoms of a non-metal or metalloid to those atoms."], "caution": "The crystal's structure or ground state is in some doubt; see the notes after the results.", "values": {"mean_charges_e": {"Ba": 1.27, "P": -1.69}, "charges_of_unlike_sites_e": {"P1": -1.33, "P2": -1.9, "P3": -1.29, "P4": -1.87, "P5": -1.89}, "mean_basin_volumes_Å3": {"Ba": 29.4, "P": 38.9}}, "structure": {"cell": {"a": 12.553, "b": 13.217, "c": 11.294}, "sites": [["Ba", "4e", 0, 0, 0.1827], ["Ba", "4g", 0.1068, 0.2934, 0], ["Ba", "4g", 0.2255, 0.5829, 0], ["Ba", "4h", 0.1227, 0.1296, 0.5], ["Ba", "8i", 0.096, 0.7367, 0.2815], ["Ba", "8i", 0.172, 0.4336, 0.3182], ["P", "4f", 0, 0.5, 0.1014], ["P", "4g", 0.1371, 0.8609, 0], ["P", "4h", 0.0333, 0.5792, 0.5], ["P", "4h", 0.1373, 0.887, 0.5], ["P", "8i", 0.1648, 0.1785, 0.236]], "relaxed_in": "r²SCAN+rVV10", "starting_structure": "a calculated one from the Materials Project"}, "ground_state": {"method": "r²SCAN+rVV10", "program": "our DFT code", "energy_above_hull_meV_per_atom": 0, "magnetic_order": "none"}, "notes_on_the_results": {"notes": ["The remaining notes are on the crystal's structure and ground state.", "Learned potentials relaxed some other structures of this formula and put them higher, and DFT didn't calculate them, so one may still be lower.", "At its size, the gap in r²SCAN+rVV10 is typically 20 to 40% too narrow, by our tests, and can be under half the real one."]}, "run_times": {"this_property": ["Our DFT code, r²SCAN+rVV10 single point with Bader charges (56 atoms, 24 k-points): 58 s on 16 vCPUs (AMD EPYC)."]}}